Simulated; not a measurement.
{"formula": "GdRh", "space_group": "Pm-3m", "property": "relaxed structure and ground state", "method": {"name": "r²SCAN+D4", "program": "dft", "in_general": "The crystal is relaxed with density functional theory in a plane-wave PAW code, using r²SCAN+D4, with spin. That is r²SCAN, a meta-GGA functional, with the D4 correction for dispersion forces. DFT starts from a learned potential's guess (PET-MAD or PET-OMat) where that lies near the starting structure, and from the starting structure too where the guess goes far. A few collinear magnetic orders are tried wherever a moment survives, and the relaxation keeps the starting symmetry unless such an order lowers it. All this is at 0 K, for perfectly ordered crystals, without zero-point energy, spin–orbit coupling or a Hubbard U. D4 adds an attraction between pairs of atoms, whose strength goes by their elements, their numbers of neighbours and their estimated charges, and a term for triples. For many elements the pairs' strength can change abruptly with the number of neighbours, which put steps of up to 40 meV per atom in the energies of their measured crystals as we scaled the cells. Such steps turned up with Be, Na, Mg, K, Ca, Cr, Mn, Fe, Co, Ni, Rb, Sr, Tc, Ru, Pd, In, Sn, Cs, Ba, Eu, Re, Os, Tl and Pb, though seldom with some of them. Smaller ones, of up to about 7 meV per atom, also turned up with some of the other elements, most often Mo and W."}, "structure": {"cell": {"a": 3.434}, "sites": [["Gd", "1a", 0, 0, 0], ["Rh", "1b", 0.5, 0.5, 0.5]], "relaxed_in": "r²SCAN+D4", "starting_structure": "a measured one from the Crystallography Open Database", "before_relaxation": {"space_group": "Pm-3m", "cell": {"a": 3.435}, "sites": [["Gd", "1a", 0, 0, 0], ["Rh", "1b", 0.5, 0.5, 0.5]]}}, "values": {"volume_Å3_per_atom": 20.25, "density_g_per_cm3": 10.67, "formation_energy_eV_per_atom": -0.767, "band_gap_eV": 0.0, "magnetic_order": "ferromagnetic", "net_spin_moment_μB_per_formula_unit": 6.95, "largest_atomic_spin_moment_μB": 7.08}, "measured": ["Measured at an unlisted temperature: a = 3.435 Å (Zeitschrift für Metallkunde 64, 197, 1973; COD 1523669). The relaxed volume is 0.1% smaller."], "notes_on_the_results": {"notes": ["Relaxed GdRh: space group Pm-3m, 2 atoms in the primitive cell, 20.25 Å³ per atom, 10.67 g/cm³", "Neighbours: Gd has 8 Rh at 2.97 Å and 6 Gd at 3.43 Å. Rh has 8 Gd at 2.97 Å and 6 Rh at 3.43 Å.", "Formation energy: −0.767 eV per atom, from ferromagnetic hcp Gd (space group P6_3/mmc) and fcc Rh (space group Fm-3m).", "Magnetism: ferromagnetic, with a net moment of 6.95 μB per formula unit (μ₀M = 2.002 T). The moments within atomic spheres, whose radii are about 0.4 of each atom's shortest bond and so grow with it, are Gd 7.08, Rh −0.34 μB. The opposed moments on Rh are too small to count in the order's name, and over 0.5 μB they would make it ferrimagnetic.", "This is the lowest state found from ten collinear starts. On the structure relaxed from parallel spins, rougher runs with fewer k-points give the states these energies in meV per Gd, by the share of pairs that are opposed: parallel, 0; half of Gd–Gd at 3.43 Å, half at 4.86 Å and 3/4 of Gd–Rh at 2.97 Å (0.2 μB on Rh), +8.8; 2/3 of Gd–Gd at 3.43 Å and 2/3 at 4.86 Å (no moment on Rh), +13.2. With each relaxed and with the full k-points, the best other state of short period lies 11.1 meV per Gd higher. An order that turns over less often, as with two layers up and two down, or unevenly, as with one spin in four, lies closer to parallel spins, at +8.1 meV per Gd with the full k-points, but isn't counted as the best other state. The list leaves out further states, from +13.9 up.", "Band gap (r²SCAN+D4): none, so it is a metal. The density of states at the Fermi level, averaged over about 0.1 eV, is 0.41 per eV per atom. Its spin polarisation is 1%, in favour of the majority spin."]}, "run_times": {"this_calculation": ["r²SCAN+D4 single point, 13 runs (spin-polarised): from 3 s (2 atoms, 256 k-points) to 59 s (8 atoms, 11×11×11 k-mesh) on 4 vCPUs (AMD EPYC), summing to 4.8 min.", "r²SCAN+D4 single point (8 atoms, 432 k-points, spin-polarised, light settings): 27 s on 16 vCPUs (Intel Xeon).", "r²SCAN+D4 relaxation, 2 runs (2 atoms, spin-polarised): 21 s (2,000 k-points, 5 steps) and 22 s (5,324 k-points, 2 steps) on 4 vCPUs (AMD EPYC).", "r²SCAN+D4 relaxation (4 atoms, 2,662 k-points, spin-polarised, 6 steps): 80 s on 16 vCPUs (AMD EPYC).", "r²SCAN+D4 single point with band energies (2 atoms, 5,324 k-points, bands at 190 k-points, spin-polarised): 17 s on 4 vCPUs (AMD EPYC).", "Together these used 52 vCPU-minutes."]}}